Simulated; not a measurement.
{"formula": "Ca2NiIrO6", "space_group": "C2/m", "property": "refractive index and optical absorption", "method": {"name": "r²SCAN+U by independent particles, moved to HSE06's gap, without excitons, local fields, phonons or spin–orbit coupling", "program": "dft", "known_error": "We have no test on magnets, and in our tests on 54 other crystals with direct gaps over 1.2 eV, it missed the refractive index measured below the gap by 3% on average."}, "notes": ["Spin–orbit coupling, which is left out, may change the gap and this spectrum.", "The onsets share the error of HSE06's gap. In our tests on 44 magnetic insulators of 3d metals, HSE06 missed the measured gap, mostly an edge of absorption, by 0.7 eV on average, and was usually too wide.", "The remaining notes are on the crystal's structure and ground state.", "With spin–orbit coupling a gap in r²SCAN+U is usually too narrow, so it needn't be nearer the real one than the gap without.", "The magnetic orders were compared without spin–orbit coupling, which is strong on Ir, and can change which is lowest.", "r²SCAN+U can choose the wrong magnetic order, or give one to a crystal that really has none."], "caution": "Some of these results are doubtful; see the notes after them.", "values": {"refractive_index_at_long_wavelengths": 2.6, "electronic_permittivity": 6.77, "refractive_index_at_589_nm": 3.46, "refractive_index_at_589_nm_by_polarisation": {"at 24° from a": 3.23, "along b": 3.38, "at 59° from c": 3.76}, "birefringence_at_long_wavelengths": 0.08, "birefringence_at_589_nm": 0.532, "abbe_number": null, "onset_of_direct_absorption_at_1_per_μm_eV": 1.94, "onset_above_band_gap_eV": 0.22, "onset_of_direct_absorption_at_10_per_μm_eV": 2.17, "direct_absorption_at_589_nm_per_μm": 5.7, "efficiency_of_an_ideal_solar_cell_0.5_μm_thick_by_direct_absorption_percent": 21.3}, "structure": {"cell": {"a": 9.39, "b": 5.426, "c": 5.494, "beta": 125.26}, "sites": [["Ca", "4i", 0.2498, 0, 0.7338], ["Ni", "2a", 0, 0, 0], ["Ir", "2d", 0, 0.5, 0.5], ["O", "4i", 0.2593, 0, 0.1606], ["O", "8j", 0.0548, 0.254, 0.3132]], "relaxed_in": "r²SCAN+U (U = 2.4 eV on Ni)", "starting_structure": "a calculated one from the Alexandria database"}, "ground_state": {"method": "r²SCAN+U", "program": "dft", "energy_above_hull_meV_per_atom": 26, "magnetic_order": "antiferromagnetic"}, "notes_on_the_results": {"notes": ["Every transition is moved up by 1.06 eV, which makes the least direct gap 1.73 eV, as in HSE06. That is also its band gap, to within 0.02 eV.", "The transition across r²SCAN+U's least direct gap is forbidden or nearly so: its Kane energy 2|p|²/m is under 0.01 eV. No transition at that point up to 3.0 eV higher has a mean Kane energy of 1 eV.", "The polarisations' onsets lie close together: their spread, from where one reaches 1 per μm to where all do, is 0.06 eV.", "Up to 9 eV, the mean ε₂, smoothed by 0.1 eV, has peaks of 7.3 at 2.4 eV, 9.3 at 3.3 eV and 3.9 at 6.0 eV.", "Light of 589 nm lies above the direct gap, so the index there is the real part of a complex one, which we haven't tested and which can change fast with the wavelength. The mean index doesn't rise from 656 nm to 486, where it is 3.11 and 2.44, so it has no Abbe number.", "Sunlight (AM1.5G) offers 21.9 mA/cm² above the band gap of 1.72 eV, of which a film 500 nm thick on a mirror, with no reflection at its front, absorbs 16.4. With only the radiative loss of a perfect absorber with that gap, a film's efficiency would be 21.3%. That is as uncertain as the absorption near the edge.", "The shift exceeds the gap that it corrects, so the strength of the absorption near the edge is uncertain. Where that absorption is strong, the index is uncertain too, even at long wavelengths. In a magnet one shift for all transitions is crude, and those within an ion's own shell, which colour many such crystals, are missing. Its magnetic order, with its orbitals, has less symmetry than the given structure, and so adds to any difference between polarisations. Domains, or warmth, would average that part out. If p, d or f levels of Ir form a band edge, spin–orbit coupling mixes them, which can brighten a weak or forbidden transition, though not one that parity forbids.", "HSE06 can hold up moments and open a false gap in a compound of a 4d or 5d metal that is really a metal, as many ruthenates and molybdates are.", "The remaining notes are on the crystal's structure and ground state.", "The crystal lies 26 meV per atom above another structure of this formula, one from the Materials Project in space group P2_1/c.", "In its magnetic order, a distortion shifts atoms by up to 0.03 Å, which is averaged out in the structure that is given.", "The crystal has moments on Ir, which has no U, and in our tests on such compounds the gap in r²SCAN+U was typically a third of HSE06's."]}, "run_times": {"this_property": ["HSE06 single point with band energies (20 atoms, 32 k-points, bands at 2 k-points, spin-polarised): 57 s on 16 vCPUs (AMD EPYC).", "r²SCAN+U single point with independent-particle optics (20 atoms, 192 k-points, 184 bands, k·p interpolation between the k-points, spin-polarised): 1.9 min on 16 vCPUs (AMD EPYC).", "r²SCAN+U single point with independent-particle optics (20 atoms, 192 k-points, 1 k-point for the optics, 66 empty bands, spin-polarised): 62 s on 16 vCPUs (AMD EPYC).", "Together these used 61 vCPU-minutes."]}}